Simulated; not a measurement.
{"formula": "K3PoF", "space_group": "Pm-3m", "property": "spin–orbit splittings at the band edges", "method": {"name": "r²SCAN with spin–orbit coupling", "program": "dft", "known_error": "In our tests on 11 semiconductors with no atom heavier than tellurium, r²SCAN's split-off energies were typically 5% under the measured ones (in Carrier and Wei, arXiv:cond-mat/0403409), while its gaps are usually too narrow, and its spin splittings have had only one test against measurement (Sakano et al., arXiv:1205.3005)."}, "notes": ["The bands, and so the gap, were made self-consistent with spin–orbit coupling, with no atom moved.", "The crystal has an inversion, which with time reversal keeps every level twofold, so no band's spins are split.", "The remaining notes are on the crystal's structure and ground state.", "Nearly all the compounds of Po from which the hull is built are copies of like elements' compounds, so a missing competing phase is likelier than usual.", "Without spin–orbit coupling, the gap in r²SCAN+rVV10 of a compound of Pb, Bi or Po can be far wider than the real one, as it is in PbTe and Bi₂Te₃.", "With spin–orbit coupling a gap in r²SCAN+rVV10 is usually too narrow, so it needn't be nearer the real one than the gap without."], "values": {"r²SCAN_gap_without_the_coupling_eV": 2.55, "r²SCAN_gap_with_the_coupling_eV": 1.95, "valence_top_at": "Γ", "conduction_bottom_at": "Γ", "valence_split_off_energy_eV": 2.19, "valence_spin_splitting_meV": 0, "valence_spin_splitting_coefficient_α_eV_Å": 0, "conduction_spin_splitting_meV": 0, "conduction_spin_splitting_coefficient_α_eV_Å": 0}, "structure": {"cell": {"a": 5.281}, "sites": [["K", "3c", 0, 0.5, 0.5], ["Po", "1a", 0, 0, 0], ["F", "1b", 0.5, 0.5, 0.5]], "relaxed_in": "r²SCAN+rVV10", "starting_structure": "a guess, made by putting other elements into another crystal's structure, with its cell estimated from like compounds, by learned potentials and a fit to DFT's volumes"}, "ground_state": {"method": "r²SCAN+rVV10", "program": "dft", "energy_above_hull_meV_per_atom": 0, "magnetic_order": "none"}, "notes_on_the_results": {"notes": ["Without the coupling, the valence edge at Γ is a threefold level. With it, the edge there is fourfold, counting spins, and a twofold level lies 2.19 eV lower, which is the split-off energy.", "Without the coupling, the conduction edge isn't a threefold level that lies clear of the other bands, so it gets no split-off energy."]}, "run_times": {"this_property": ["r²SCAN single point, 2 runs (5 atoms): 4 s (54 k-points) and 5 s (256 k-points) on 4 vCPUs (AMD EPYC).", "r²SCAN single point with band energies, 2 runs (5 atoms, 54 k-points): 4 s (bands at 2 k-points) and 6 s (bands at 36 k-points) on 4 vCPUs (AMD EPYC).", "r²SCAN+SOC single point with band energies (5 atoms, 54 k-points, with a search for the band edges over many further k-points): 11 s on 16 vCPUs (AMD EPYC).", "Together these used 4.2 vCPU-minutes."]}}